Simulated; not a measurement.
{"material": "amorphous B₀.₈Nb₀.₂O₁.₇ on Si", "family": "amorphous insulators on silicon, germanium and other cubic channels", "design": {"channel": "Si", "host": "B", "guest": "Nb", "share": 0.2, "nitrogen": 0}, "what": "one cell of amorphous B₀.₈Nb₀.₂O₁.₇", "formula": "Nb9B35O75", "method": "Quenched from the melt with the learned potential PET-MAD, which also gave the vibrations, and relaxed with its cell in r²SCAN (our DFT code). The gap with vibrations is from one snapshot, so its difference from the gap at rest is noisy. A gap is at Γ. It passes over one filled level for every 20 anions, and up to as many empty ones that are spread over fewer than ten atoms. The optical permittivity is from r²SCAN in VASP.", "check_against_measurements": {"summary": "This method failed its check, against internal photoemission from one group on 12 channels and photoemission from seven groups on silicon. Between channels, a change in the insulator's conduction edge over the channel's valence edge was 0.68 eV off (root mean square), where 0.5 was allowed and predicting no change gives 0.70. A change of insulator was 0.69 eV off for electrons, against 0.64, and 0.87 for holes, against 0.92. Without silica, both were about twice as far off as predicting no change. Against internal photoemission, the conduction edges of insulators other than silica lay 0.5 eV too low on silicon, on average, and 0.5 eV too high on germanium. Barriers for holes were 0.7 eV too high on average, and Al₂O₃'s and HfO₂'s on silicon 0.9 to 2.3 eV too high. Nine of the alloy channels weren't compared, SiGe among them. The channel's gap, which the barrier for electrons subtracts, is unchecked, as are the density, the permittivity and the bonds.", "properties": {}}, "caveats": ["By our own rule, a cell is partly crystallised if its cations' strongest Bragg peak is over half a perfect crystal's. Glassy ones have 0.15 to 0.4 of it, and some lie between.", "The hybrid's gaps of these glasses can miss those of real films by about 2 eV either way. Silica's is 9.9 eV against a measured 8.9 (Afanas'ev and Stesmans, 2000)."], "quench_ps": 13.8, "partly_crystallised": false, "density_g_cm3": 2.075, "optical_permittivity_zz": 2.355, "gap_ev": {"r2scan": 4.235, "hse06": 5.374, "dielectric_dependent_pbe0": 7.864, "dielectric_dependent_pbe0_with_vibrations": 7.643}, "cations": {"B": {"anions_around": 3.057, "median_bond_angstrom": 1.37}, "Nb": {"anions_around": 5.444, "median_bond_angstrom": 1.95}}, "largest_force_left_ev_angstrom": 0.163, "structure_from_learned_potential": {"lattice_angstrom": [[12.488, 0.0, 0.0], [0.0, 12.488, 0.0], [0.0, 0.0, 12.488]], "sites_fractional": [["O", 0.033, 0.5461, 0.351], ["O", 0.4744, 0.7728, 0.0013], ["O", 0.0316, 0.3264, 0.6412], ["O", 0.5274, 0.5905, 0.1918], ["B", 0.6369, 0.351, 0.2741], ["B", 0.2158, 0.1326, 0.7625], ["B", 0.1252, 0.2702, 0.6364], ["B", 0.9396, 0.3195, 0.7016], ["O", 0.0625, 0.8495, 0.3094], ["O", 0.6599, 0.8476, 0.8407], ["O", 0.5767, 0.1412, 0.3817], ["B", 0.9518, 0.3699, 0.2034], ["Nb", 0.7582, 0.8171, 0.316], ["O", 0.2633, 0.8415, 0.9976], ["B", 0.7543, 0.0499, 0.9841], ["B", 0.8148, 0.0011, 0.4574], ["B", 0.5426, 0.4087, 0.8956], ["O", 0.666, 0.5816, 0.3274], ["O", 0.1345, 0.4072, 0.4313], ["B", 0.6939, 0.8605, 0.5524], ["O", 0.529, 0.2752, 0.7267], ["B", 0.6032, 0.1578, 0.2763], ["O", 0.6081, 0.6028, 0.6591], ["B", 0.8688, 0.4108, 0.8761], ["O", 0.6817, 0.3952, 0.364], ["O", 0.2694, 0.5474, 0.2446], ["B", 0.5413, 0.0481, 0.4276], ["O", 0.5542, 0.4241, 0.613], ["O", 0.28, 0.6979, 0.1281], ["O", 0.9278, 0.3842, 0.7892], ["O", 0.3712, 0.0147, 0.2879], ["O", 0.8624, 0.0947, 0.4811], ["O", 0.5707, 0.9722, 0.0486], ["B", 0.24, 0.7939, 0.0922], ["O", 0.4807, 0.754, 0.7615], ["O", 0.7584, 0.4209, 0.8764], ["O", 0.6703, 0.5242, 0.5023], ["O", 0.18, 0.7036, 0.2937], ["O", 0.5975, 0.4683, 0.9699], ["B", 0.459, 0.9467, 0.2866], ["B", 0.8201, 0.9207, 0.1177], ["B", 0.67, 0.4984, 0.3983], ["O", 0.2545, 0.8767, 0.3275], ["Nb", 0.6331, 0.74, 0.723], ["O", 0.5857, 0.8779, 0.6007], ["O", 0.6883, 0.8109, 0.4431], ["O", 0.9263, 0.0358, 0.7028], ["O", 0.9143, 0.8832, 0.1612], ["B", 0.6115, 0.631, 0.2475], ["O", 0.2233, 0.2506, 0.3629], ["B", 0.9931, 0.1904, 0.1625], ["B", 0.5387, 0.235, 0.829], ["Nb", 0.8293, 0.1045, 0.6366], ["O", 0.5191, 0.4518, 0.7979], ["O", 0.0178, 0.3663, 0.2906], ["O", 0.7541, 0.9609, 0.542], ["O", 0.7, 0.6698, 0.8464], ["O", 0.7638, 0.4969, 0.0528], ["B", 0.5304, 0.3842, 0.7116], ["B", 0.5005, 0.4841, 0.1814], ["O", 0.1684, 0.8425, 0.1609], ["Nb", 0.0461, 0.9633, 0.183], ["O", 0.823, 0.9735, 0.0229], ["B", 0.1799, 0.3068, 0.4453], ["O", 0.8231, 0.9475, 0.3626], ["O", 0.5324, 0.9556, 0.368], ["O", 0.4743, 0.8695, 0.2107], ["O", 0.3352, 0.1826, 0.149], ["O", 0.6426, 0.7346, 0.225], ["B", 0.7061, 0.4656, 0.9643], ["O", 0.8708, 0.7209, 0.3277], ["O", 0.7507, 0.0657, 0.8779], ["O", 0.728, 0.9021, 0.1764], ["B", 0.6097, 0.5172, 0.5937], ["B", 0.8679, 0.4639, 0.0598], ["O", 0.2973, 0.0827, 0.7064], ["O", 0.6583, 0.2474, 0.2488], ["B", 0.6127, 0.0606, 0.1022], ["O", 0.0822, 0.9827, 0.0419], ["O", 0.9204, 0.2722, 0.1632], ["O", 0.5727, 0.0849, 0.2004], ["O", 0.0865, 0.8916, 0.8297], ["O", 0.9227, 0.4311, 0.9707], ["B", 0.6692, 0.0955, 0.8103], ["B", 0.2683, 0.9791, 0.2907], ["O", 0.194, 0.0968, 0.864], ["Nb", 0.0198, 0.6967, 0.3675], ["B", 0.246, 0.6484, 0.2208], ["B", 0.1718, 0.8199, 0.2795], ["B", 0.6883, 0.7639, 0.905], ["O", 0.0936, 0.2045, 0.124], ["O", 0.1867, 0.2656, 0.5464], ["O", 0.6967, 0.1113, 0.0562], ["Nb", 0.2215, 0.2292, 0.2081], ["B", 0.5158, 0.9635, 0.6041], ["O", 0.7385, 0.785, 0.6255], ["O", 0.5252, 0.3022, 0.9153], ["B", 0.3518, 0.992, 0.7346], ["O", 0.5696, 0.4045, 0.2099], ["O", 0.573, 0.1333, 0.8488], ["O", 0.9665, 0.0905, 0.2014], ["O", 0.0278, 0.7176, 0.5005], ["O", 0.4027, 0.4544, 0.1438], ["B", 0.3021, 0.4602, 0.1835], ["Nb", 0.5726, 0.8295, 0.0964], ["O", 0.3165, 0.9251, 0.8186], ["O", 0.8607, 0.2517, 0.6695], ["O", 0.4414, 0.96, 0.6836], ["Nb", 0.3834, 0.7786, 0.872], ["O", 0.5202, 0.0469, 0.5339], ["O", 0.9159, 0.4622, 0.1588], ["B", 0.0637, 0.4414, 0.3567], ["Nb", 0.1707, 0.9556, 0.9138], ["O", 0.3029, 0.6694, 0.8634], ["O", 0.6906, 0.7682, 0.014], ["O", 0.1813, 0.0381, 0.2528], ["O", 0.6898, 0.0937, 0.7044], ["O", 0.2308, 0.3802, 0.1733], ["O", 0.1576, 0.2158, 0.7259]]}, "structure_after_r2scan": {"lattice_angstrom": [[12.379, 0.075, 0.598], [0.075, 12.734, -0.006], [0.598, -0.006, 12.289]], "sites_fractional": [["O", 0.0178, 0.5238, 0.3613], ["O", 0.4764, 0.7878, 0.0099], ["O", 0.0496, 0.3221, 0.6234], ["O", 0.5393, 0.6183, 0.1649], ["B", 0.5516, 0.3766, 0.2867], ["B", 0.198, 0.1074, 0.7437], ["B", 0.1358, 0.2548, 0.6111], ["B", 0.9592, 0.3067, 0.696], ["O", 0.0422, 0.8212, 0.332], ["O", 0.6785, 0.8628, 0.8316], ["O", 0.535, 0.1554, 0.3926], ["B", 0.972, 0.3639, 0.196], ["Nb", 0.771, 0.825, 0.3015], ["O", 0.2566, 0.8441, 0.0061], ["B", 0.7596, 0.0629, 0.9931], ["B", 0.8556, 0.9947, 0.4502], ["B", 0.5598, 0.4181, 0.9121], ["O", 0.6648, 0.5691, 0.2942], ["O", 0.1467, 0.4, 0.4177], ["B", 0.711, 0.8728, 0.5464], ["O", 0.5672, 0.2898, 0.7387], ["B", 0.5447, 0.1767, 0.2835], ["O", 0.6265, 0.6149, 0.6602], ["B", 0.883, 0.4045, 0.8744], ["O", 0.6113, 0.4044, 0.3697], ["O", 0.2294, 0.5237, 0.2], ["B", 0.5234, 0.0601, 0.4439], ["O", 0.5829, 0.4358, 0.6216], ["O", 0.2639, 0.6901, 0.1182], ["O", 0.9409, 0.3744, 0.7815], ["O", 0.3407, 0.995, 0.3135], ["O", 0.912, 0.0786, 0.4789], ["O", 0.5652, 0.9791, 0.0602], ["B", 0.2221, 0.7864, 0.0942], ["O", 0.4963, 0.7656, 0.7663], ["O", 0.773, 0.4251, 0.8817], ["O", 0.6439, 0.5541, 0.4816], ["O", 0.1572, 0.6763, 0.2899], ["O", 0.6107, 0.4742, 0.9884], ["B", 0.4408, 0.9455, 0.3102], ["B", 0.8141, 0.93, 0.1198], ["B", 0.6383, 0.5074, 0.3841], ["O", 0.2386, 0.841, 0.3238], ["Nb", 0.6507, 0.7514, 0.7203], ["O", 0.6064, 0.8927, 0.6121], ["O", 0.6944, 0.8407, 0.4329], ["O", 0.9416, 0.0078, 0.7029], ["O", 0.8953, 0.8717, 0.1633], ["B", 0.6214, 0.6393, 0.2295], ["O", 0.2534, 0.2606, 0.3287], ["B", 0.0011, 0.1815, 0.1718], ["B", 0.5623, 0.2483, 0.8423], ["Nb", 0.8568, 0.0861, 0.6384], ["O", 0.5448, 0.4621, 0.8137], ["O", 0.0513, 0.3624, 0.2671], ["O", 0.7792, 0.9658, 0.5357], ["O", 0.7144, 0.6881, 0.8443], ["O", 0.7779, 0.4948, 0.0623], ["B", 0.5629, 0.397, 0.7242], ["B", 0.4808, 0.5267, 0.1644], ["O", 0.1394, 0.8224, 0.1677], ["Nb", 0.0272, 0.9531, 0.2119], ["O", 0.831, 0.9904, 0.0301], ["B", 0.2004, 0.3047, 0.4209], ["O", 0.8677, 0.9413, 0.3531], ["O", 0.5051, 0.9688, 0.3908], ["O", 0.4746, 0.8712, 0.2338], ["O", 0.3363, 0.151, 0.1243], ["O", 0.6559, 0.7415, 0.2226], ["B", 0.7205, 0.4682, 0.9762], ["O", 0.8551, 0.7059, 0.3211], ["O", 0.7654, 0.0799, 0.8847], ["O", 0.7165, 0.9215, 0.1846], ["B", 0.617, 0.5345, 0.5908], ["B", 0.8815, 0.4557, 0.0614], ["O", 0.2963, 0.066, 0.7003], ["O", 0.5479, 0.2773, 0.2474], ["B", 0.5993, 0.0678, 0.1127], ["O", 0.0745, 0.9767, 0.0654], ["O", 0.9343, 0.268, 0.1672], ["O", 0.546, 0.0965, 0.2095], ["O", 0.0756, 0.8552, 0.8663], ["O", 0.9359, 0.4171, 0.9673], ["B", 0.6851, 0.1014, 0.8173], ["B", 0.2448, 0.9467, 0.3066], ["O", 0.1522, 0.0694, 0.8409], ["Nb", 0.9919, 0.6716, 0.3786], ["B", 0.2186, 0.6293, 0.2024], ["B", 0.1489, 0.7922, 0.2842], ["B", 0.7028, 0.7834, 0.9001], ["O", 0.1079, 0.1889, 0.1343], ["O", 0.2049, 0.2521, 0.5173], ["O", 0.6894, 0.117, 0.0678], ["Nb", 0.2416, 0.2404, 0.1762], ["B", 0.535, 0.976, 0.6241], ["O", 0.7553, 0.7888, 0.6055], ["O", 0.5409, 0.3137, 0.9315], ["B", 0.3545, 0.9878, 0.7442], ["O", 0.4892, 0.4504, 0.2405], ["O", 0.5882, 0.1463, 0.8603], ["O", 0.9618, 0.089, 0.2148], ["O", 0.9792, 0.6876, 0.5151], ["O", 0.4006, 0.5174, 0.0969], ["B", 0.3052, 0.4684, 0.1302], ["Nb", 0.5711, 0.8383, 0.1047], ["O", 0.3081, 0.9196, 0.8241], ["O", 0.8916, 0.2272, 0.6776], ["O", 0.4608, 0.9708, 0.7136], ["Nb", 0.39, 0.7863, 0.8825], ["O", 0.5344, 0.057, 0.5524], ["O", 0.931, 0.4537, 0.1563], ["B", 0.0739, 0.4322, 0.3482], ["Nb", 0.1536, 0.9426, 0.924], ["O", 0.319, 0.6743, 0.8757], ["O", 0.699, 0.7921, 0.0114], ["O", 0.1531, 0.0003, 0.2788], ["O", 0.7083, 0.0848, 0.7095], ["O", 0.2824, 0.3693, 0.1028], ["O", 0.1482, 0.1876, 0.6958]]}, "run_times": ["r²SCAN and HSE06 on the channel's crystal in our DFT code (8 atoms): 26 s on 16 vCPUs (Intel Xeon).", "melt, quench and vibrations of the glass with PET-MAD, 6 runs (119 atoms): 2,079 to 3,097 s each on 4 vCPUs (AMD EPYC, Intel Xeon).", "r²SCAN relaxation of the glass in our DFT code, 6 runs (119 atoms): 499 to 1,182 s each on 16 vCPUs (AMD EPYC, Intel Xeon).", "levels of the glass in our DFT code, once with HSE06 and twice with dielectric-dependent PBE0, 6 runs (119 atoms): 272 to 757 s each on 16 vCPUs (AMD EPYC, Intel Xeon).", "melt and quench of the insulator on the channel with PET-MAD, 10 runs (239 atoms): 668 to 5,794 s each on 16 vCPUs (AMD EPYC, Intel Xeon).", "r²SCAN relaxation of the stack in our DFT code, 10 runs (239 atoms): 198 to 500 s each on 16 vCPUs (AMD EPYC, Intel Xeon)."]}